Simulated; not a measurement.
{"formula": "Y4HfN5", "space_group": "I4", "property": "Bader charges", "method": {"name": "r²SCAN, with Bader's analysis of the density", "program": "our DFT code", "known_error": "In our tests on over 100 crystals, our DFT code's and VASP's mean charges of an element differed by 0.01 e in the median, and by about 0.3 e at most, in perchlorates, where our DFT code's match a calculation with all the electrons."}, "notes": ["A Bader charge is not an oxidation state: in a salt it's usually smaller, and in an alloy it also counts how the atoms share the space.", "Our own script averages the atoms' charges, and gives any maximum of the density on a bond between two like atoms of a non-metal or metalloid to those atoms.", "Electrons between the atoms, as in an electride, count as an atom's unless the density has a maximum there.", "The values leave out spin–orbit coupling."], "structure": {"cell": {"a": 7.597, "c": 4.814}, "sites": [["Y", "8c", 0.1005, 0.2993, 0], ["Hf", "2a", 0, 0, 0.5067], ["N", "2a", 0, 0, -0.0091], ["N", "8c", 0.0942, 0.2839, 0.5002]], "relaxed_in": "r²SCAN", "starting_structure": "a calculated one from the Alexandria database"}, "values": {"mean_charges_e": {"Y": 1.9, "Hf": 2.26, "N": -1.97}, "mean_basin_volumes_Å3": {"Y": 12.8, "Hf": 11.7, "N": 15.2}}, "ground_state": {"method": "r²SCAN", "program": "our DFT code", "energy_above_hull_meV_per_atom": 12, "magnetic_order": "none"}, "run_times": {"this_property": ["Our DFT code, r²SCAN single point with Bader charges (10 atoms, 640 k-points): 26 s on 4 vCPUs (AMD EPYC)."]}}